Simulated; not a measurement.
{"fragment": "Ni", "formula": "Ni", "covered_by": "CH*, 6 in the cell, or 6.4 a nm²", "face": "NiAl(110)", "about": "Part of a network of reactions for the thermal atomic layer deposition of NiAl on itself. The slab was cut from the crystal at rev-vdW-DF2's lattice (a = 2.881 Å), and is 6.2 Å thick, with its lowest 50% of atoms held and Al and Ni outermost. In rev-vdW-DF2 it had the lowest surface energy of 8 endings of 5 low-index faces that aren't polar, each in its smallest cell, at chemical potentials midway between those of the film's equilibria with its two neighbouring solids. In rev-vdW-DF2's tests of this slab with Cl, CO and an adatom, a finer k-mesh than the energies' moved an energy of adsorption by up to 0.02 eV (1.2%), a wider cell (where the site was the same) by 0.01 eV (1.1%), and more held layers by 0.04 eV (2.9%), where the percentages are of those energies' mean size.", "method": "Plane-wave PAW DFT in our DFT code. rev-vdW-DF2 made the structures and vibrations, from starts that learned potentials proposed, and r²SCAN+rVV10, optB88-vdW and RPBE are single points on those structures. optB88-vdW is close kin to rev-vdW-DF2, so their agreement shows little. RPBE has no dispersion, so it binds large fragments too weakly, to the slab and to each other. A star marks what is adsorbed. Energies are electronic, with no zero-point energy unless they say so. PET-MAD ran with D3 dispersion. The slab is Al32Ni32, with its lowest 32 atoms held, in a cell of 0.94 nm² by 22.5 Å, with a dipole correction. Its k-mesh is 2×2 shifted for structures and 3×3 for energies, which are extrapolated from a Gaussian smearing of 0.2 eV. Each energy had a search for lower electronic states. rev-vdW-DF2's also tested for a magnet, and the other methods have spin only where it found one. In a bond or a structure the slab's atoms are marked (s) and the layer's (l), and z is from the slab's highest atom under the layer alone. Atoms count as bonded within 1.22 times the sum of their covalent radii plus 0.1 Å, and hollows of different stacking aren't told apart. Wavenumbers are with the slab held still, so by the reduced mass the stretch of a bond to one of its atoms is too low, by up to about half where that atom is much the lighter. The layer is held still too, so the stretch of a heavy atom's bond to one of its light atoms can be several times too low. The layer's copies are spectators, and whatever the equation names is added to them. Every structure has that same count, which stay whole on the slab but are arranged anew, and its energy is taken against the layer alone, as its own search arranged it, which needn't be the lowest way. What is added can squeeze the spectators into the rest of a small cell, which can cost more than on a wide face at this coverage. Only a metal atom that is added, bare or in a complex, may bond to spectators, and not if one of its ligands is their like. Any other bond to one counts as another species, and so as another step. Whether such a layer would form, or last at a process's temperature, isn't tested here.", "the_layer_alone_in_rev-vdW-DF2": {"copies_by_their_bonds": {"C to 2 Al and 2 Ni": 4, "C to 1 Al and 2 Ni": 2}}, "known_errors": ["Against 9 binding energies of H, O and small molecules on Ru, Rh and Ir, derived from measurements, the mean absolute error was 0.33 eV (29% of the mean size) in rev-vdW-DF2, 0.49 (43%) in r²SCAN+rVV10, 0.33 (29%) in optB88-vdW and 0.29 (25%) in RPBE. In rev-vdW-DF2, all of them were too strong. RPBE's error is mostly that of NH₃ and two alkanes, which it binds too weakly or not at all. In rev-vdW-DF2, 7 differences between them of over 0.2 eV (0.61 on average) were 25% off, and 100% had the right sign. So rev-vdW-DF2 missed our pass mark (0.2 eV and 25%, with differences under 50% off and 85% right in sign). Trends between faces are barely tested. No measured case had a halogen, a precursor or a large ligand, or was on Mo or a compound.", "That check is of clean faces. Among spectators only two values were checked, water's binding among O on Ru and CO's barrier to burning among O on Rh (with 0.44 of a layer, against the measured 0.5), and the mean absolute error was 0.18 eV (20% of the mean size) in rev-vdW-DF2, 0.33 (37%) in r²SCAN+rVV10, 0.18 (21%) in optB88-vdW and 0.27 (30%) in RPBE. These are too few for a pass.", "A lower arrangement may exist. A fragment that is no step's reactant has seldom had such a start.", "Of 161 random states and tops on covered faces, a search twice as long from another seed found one lower by over 0.1 eV for 29 (18%), by 1.12 eV at most, and only a higher one for 25. It found one for 1 of the 2 that had none.", "In 14 random cases with no spin in the narrower cells, VASP's r²SCAN+rVV10 gave the saddles' heights over their two ends within 0.008 eV of this program's on average (1.0% of their mean size), and 0.04 eV at worst."], "search": "The learned potential PET-MAD relaxed 72 starts, and then 32 changes to the lowest. Some were set aside, as two spectators came within bonding distance (1 start). Another learned potential relaxed the lowest again. DFT relaxed 4 of the proposed structures.", "reaction": "Ni(solid) → Ni*", "its_energy_eV": {"covered": {"rev-vdW-DF2": 0.32, "r²SCAN+rVV10": 0.35, "optB88-vdW": 0.43, "RPBE": 0.24, "range": "0.19 eV, 57% of their mean size (0.11 eV without RPBE)", "signs": "agree"}, "clean": {"rev-vdW-DF2": 0.96, "r²SCAN+rVV10": 1.2, "optB88-vdW": 0.92, "RPBE": 0.87}}, "rise_from_the_clean_face_eV": {"rev-vdW-DF2": -0.64, "r²SCAN+rVV10": -0.85, "optB88-vdW": -0.49, "RPBE": -0.63, "range": "0.36 eV, 55% of their mean size (0.36 eV without RPBE)", "signs": "agree"}, "in_rev-vdW-DF2": {"bonded": "Ni to 2 Al and 1 Ni; Ni to a spectator's C (×3)", "bonded_on_the_clean_face": "Ni to 2 Al and 2 Ni", "bonds_to_the_slab_Å": {"Ni1–Al(s)": [2.2, 2.33], "Ni1–Ni(s)": [2.46]}, "bader_charge_e": -0.02, "work_function_eV": {"the_layer_alone": 4.42, "with_it": 4.26}, "wavenumbers_cm-1": "155 231 276", "to_the_nearest_spectators_Å": ["Ni1–C(l) 1.92", "Ni1–C(l) 1.95", "Ni1–C(l) 2.09"], "structure_Å": "Ni1 0.00 0.00 1.40; Al(s) 1.04 0.99 -0.27; Al(s) -0.60 -1.63 -0.17; Ni(s) -1.82 0.84 -0.03; C(l) 1.91 -0.15 1.28; C(l) -1.83 -0.66 1.19; C(l) -0.54 1.96 0.91"}, "run_times": ["a search for a fragment's layers with the learned potential PET-MAD (84 atoms): 922 s on 16 vCPUs (AMD EPYC).", "anneals by molecular dynamics, and relaxations with a learned potential, and not DFT (76 atoms): 112 s on one shared H100.", "relaxations with a learned potential, and not DFT, 2 runs (76 to 77 atoms): 1 to 2 s each on one shared H100.", "rev-vdW-DF2 relaxation of a slab in our DFT code, 9 runs (76 to 77 atoms): 24 to 300 s each on 16 vCPUs (AMD EPYC, Intel Xeon).", "rev-vdW-DF2 single point on a slab in our DFT code, with a search for lower electronic states, 6 runs (76 to 77 atoms): 19 to 165 s each on 16 vCPUs (AMD EPYC, Intel Xeon).", "a search for a fragment's poses with the learned potential PET-MAD (65 atoms): 42 s on 16 vCPUs (AMD EPYC).", "a search for a fragment's poses among spectators with the learned potential PET-MAD (77 atoms): 293 s on 16 vCPUs (AMD EPYC).", "r²SCAN+rVV10 single point on a slab in our DFT code, with a search for lower electronic states, 3 runs (76 to 77 atoms): 75 to 92 s each on 16 vCPUs (AMD EPYC).", "optB88-vdW single point on a slab in our DFT code, with a search for lower electronic states, 3 runs (76 to 77 atoms): 33 to 41 s each on 16 vCPUs (AMD EPYC).", "RPBE single point on a slab in our DFT code, with a search for lower electronic states, 3 runs (76 to 77 atoms): 21 s each on 16 vCPUs (AMD EPYC).", "rev-vdW-DF2 force constants of an adsorbate by finite differences in our DFT code (77 atoms): 98 s on 16 vCPUs (Intel Xeon)."]}